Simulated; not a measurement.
{"formula": "In2Se3", "space_group": "P-3m1", "property": "band gap under pressure", "method": {"name": "r²SCAN+rVV10, from cells of slightly less and more volume with the shape and atoms relaxed, at 0 K", "program": "dft", "known_error": "In our tests of r²SCAN on nine mostly stiff crystals without moments, the gap's dE/d ln V was on average 1.0 eV from the measured one and its dE/dP 7 meV per GPa, though a soft crystal's error per GPa can be many times that."}, "notes": ["Its molecules, chains or layers are only weakly bound to one another, so the modulus, and any slope per GPa, is rough.", "The remaining notes are on the crystal's structure and ground state.", "A real form can lie above another if it is made at high pressure or temperature. DFT can also misrank two forms, as r²SCAN puts rutile above anatase, and hcp Co above bcc."], "caution": "Some of these results are doubtful; see the notes after them.", "values": {"gap_slope_with_pressure_meV_per_GPa": -164, "gap_slope_with_log_volume_eV": 4.92, "least_direct_gap_slope_with_log_volume_eV": 0.73, "hydrostatic_bulk_modulus_GPa": 29.9}, "measured": ["Measured on In2Se3 (beta' (monoclinic, layered), C2/m): bulk modulus 41.7 GPa (powder, synchrotron XRD in diamond anvil cell)."], "structure": {"cell": {"a": 3.955, "c": 9.548}, "sites": [["In", "2d", "1/3", "2/3", 0.1947], ["Se", "1a", 0, 0, 0], ["Se", "2d", "1/3", "2/3", 0.6661]], "relaxed_in": "r²SCAN+rVV10", "starting_structure": "a calculated one from the Materials Project"}, "ground_state": {"method": "r²SCAN+rVV10", "program": "dft", "energy_above_hull_meV_per_atom": 20, "band_gap_eV": 0.28, "magnetic_order": "none"}, "notes_on_the_results": {"notes": ["With 1% less and more volume (steps of 0.01 in ln V), and the shape and atoms relaxed, the pressure changes by +0.31 and −0.28 GPa, which is a bulk modulus of 29.9 GPa. Each 1% of volume changes a by 0.14% and c by 0.72%.", "The r²SCAN+rVV10 gap changes by −51 meV when squeezed and by +48 meV when stretched, so dE/d ln V is 4.92 eV and dE/dP is −164.5 meV per GPa.", "The least direct gap changes by −7 meV when squeezed and by +8 meV when stretched, so its dE/d ln V is 0.73 eV and its dE/dP is −24.4 meV per GPa.", "A slope of under 1 eV in the volume is within the method's error, so even its sign is unsure.", "The remaining notes are on the crystal's structure and ground state.", "The crystal lies 20 meV per atom above another structure of this formula, one built by analogy with a form of In₂S₃, in space group I4_1/amd.", "In r²SCAN+rVV10, a gap as narrow as this crystal's is often half the real one, or less."]}, "run_times": {"this_property": ["r²SCAN+rVV10 relaxation in a fixed cell, 5 runs (5 atoms, 400 k-points): from 9 s (3 steps) to 19 s (4 steps) on 16 vCPUs, summing to 69 s.", "r²SCAN+rVV10 single point with band energies, 3 runs (5 atoms, 243 k-points, bands at 141 k-points): 9 to 20 s each on 4 vCPUs (AMD EPYC), summing to 38 s.", "Together these used 21 vCPU-minutes."]}}